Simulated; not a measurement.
{"film": "amorphous Al₂SiO₅", "guest": "Ca", "method": "Plane-wave PAW DFT in our DFT code, at Γ, in fixed periodic cells with one added atom of the guest. Many starts were proposed by a learned potential, and r²SCAN found every structure here, with a cutoff of 330 eV, coarse grids and a held total spin. Energies are single points at those structures, with a free spin and the program's search for lower electronic states, in r²SCAN, r²SCAN+rVV10 and PBEsol at 570 eV, and in HSE06 and DD-PBE0 at 510 eV. (The cutoffs are smooth, and the program's warnings quote their upper ends, 10% higher.) Another method may prefer another site, spin or path than r²SCAN's. DD-PBE0 is PBE0 with 1/ε∞ of exact exchange, here 0.39. A full shell with a wide gap was tested for a magnetic state only in r²SCAN. There is no spin–orbit coupling, and no thermal or zero-point term. A cell's highest filled and lowest empty Kohn–Sham levels are given where they lie at the guest, shifted for its images, which can put them outside the gap.", "cells": "The film is modelled by 6 periodic cells, with no surface, which were chosen from 8 for a low energy, a wide gap and few dangling bonds. First the learned potential PET-MAD-S 1.6 quenched them from the melt at a median rate of about 70 K/ps, with springs to keep hot anions from pairing. r²SCAN, in an earlier build of our DFT code, then aged each by keeping whichever of over 100 local disturbances lowered it, and r²SCAN+rVV10 relaxed it to zero stress. This record uses 2 of them.", "check_against_measurements": "We found no measured energy of solution or charge level to check these against. Ten ions' bonds in silica, two silicate glasses and As₂Se₃ were a mean of 3.7% from those in X-ray absorption, and mostly too long, which missed our mark of 3%. The measured ions have compensating charges nearby, which these lack, and six are in a glass of another composition.", "known_errors": "Cells scatter by a median 0.14 eV, and in 10 trials another seed's first search moved the stablest energy by a mean of 0.15 eV (each about 6% of a typical one), and at worst by 0.65 eV. In cells four times as large, 9 energies at charge +1 moved by a mean of 0.02 eV (about 1%), 16 at +2 by 0.10 eV (2%), and 10 at higher charges by 0.25 eV (5%), and at worst by 0.53 eV. About a tenth of charged sites have a potential that is centred away from the guest, and can be further off. VASP's r²SCAN, at the same structures, differed from 21 energies of solution by a mean of 0.04 eV (1.5%). A search twice as hard found a site over 0.1 eV lower for 16 of 81 charges, and ended that much higher for 3. Real films have rarer and deeper sites, and other defects, than a few small cells do, and their density may differ.", "film_alone": {"atoms_in_a_cell": {"Al": 28, "O": 70, "Si": 14}, "density_g_per_cm3": 2.85, "r²SCAN_permittivity_at_Γ_as_a_median_of_three_cells": {"static": 6.53, "optical": 2.55}, "gap_at_Γ_eV": {"r²SCAN": 4.64, "r²SCAN+rVV10": 4.55, "PBEsol": 3.92, "HSE06": 5.75, "DD-PBE0": 7.94}}, "definitions": "An energy of solution is that of moving one atom from its own crystal (fcc Ca, relaxed in each semilocal method on a dense mesh), or from the vacuum, to the lowest site found in a cell. Any electrons go to or from the middle of that method's gap. A real contact sets another Fermi level, and each eV higher adds the charge × 1 eV, so a negative energy needn't mean that the metal dissolves. A charge is the whole cell's, and needn't be the guest's oxidation state. Its images are corrected by Kumagai and Oba's scheme. Charges from 0 to +2 were tried. A learned potential relaxed over 100 starts in a cell, in its voids and its bonds, and at each charge r²SCAN relaxed the lowest few and some others. In cell 1 r²SCAN also started from low sites found there for In, Mo and Mn. In cell 2 r²SCAN also started from low sites found there for Mg, Ir and Ru. The guest replaces no atom, so a slow reaction with the film could end lower. A charge has values only if r²SCAN leaves no loose electron, hole or spin in the film in at least half of the cells, though the film's own bonds may take up or give a pair of electrons. A level under 0 or over the gap lies in a band. Two of the film's atoms count as bonded up to 0.33 Å over their covalent radii's sum, unless both are Si, Ge, B or P and they share two or more N, O or C neighbours. A bond is listed as broken or made only if their distance also changes by over 0.5 Å, and a metal's contacts with metals, Si or Ge aren't listed.", "stablest_charge_at_mid-gap": {"r²SCAN": "+2", "r²SCAN+rVV10": "+2", "PBEsol": "+2", "HSE06": "+2", "DD-PBE0": "+2"}, "its_mean_energy_of_solution_eV": {"from_its_crystal": {"r²SCAN": -3.9, "r²SCAN+rVV10": -4.16, "PBEsol": -3.94}, "from_the_free_atom": {"r²SCAN": -6.0, "r²SCAN+rVV10": -6.4, "PBEsol": -6.05, "HSE06": -6.02, "DD-PBE0": -6.59}}, "mean_charge_levels_over_the_valence_edge_eV": {"r²SCAN": {"+2/0": 3.16}, "r²SCAN+rVV10": {"+2/0": 3.13}, "PBEsol": {"+2/0": 2.88}, "HSE06": {"+2/0": 4.03}, "DD-PBE0": {"+2/0": 5.35}}, "methods_agree_on": {"the_stablest_charge": true, "the_sign_from_its_crystal": true, "the_sign_from_the_free_atom": true}, "by_charge": {"0": {"mean_from_its_crystal_eV": {"r²SCAN": -2.22, "r²SCAN+rVV10": -2.44, "PBEsol": -2.11}, "mean_from_the_free_atom_eV": {"r²SCAN": -4.32, "r²SCAN+rVV10": -4.68, "PBEsol": -4.22, "HSE06": -3.72, "DD-PBE0": -3.82}, "r²SCAN_lowest_sites": {"cell 1": {"from_its_crystal_eV": -2.47, "film's_bonds_changed": {"broken": {"Al–O": 7, "Si–O": 1}, "made": {"Al–O": 3}}, "neighbours_Å": "O 2.32, O 2.36, O 2.37, O 2.38, O 2.44, O 2.52, O 2.64", "guest's_Bader_charge_e": 1.63, "cell's_moment_μB": 0, "atoms_within_3.6_Å_of_the_guest_xyz": "O -1.77 1.45 0.39; O -0.40 1.49 -1.79; O 0.29 -2.30 0.49; O 1.75 0.09 -1.61; O 0.61 1.80 1.54; O 1.90 -0.37 1.61; O -0.34 -0.42 2.59; Si 0.99 0.59 2.54; Si 1.07 1.26 -2.46; Al -0.46 -2.21 2.11; Al -1.50 2.85 -0.60; Si -2.95 0.90 1.35; O -2.16 -1.88 1.80; O 2.85 -1.83 -0.29; Si 1.75 -2.96 0.25"}, "cell 2": {"from_its_crystal_eV": -1.97, "film's_bonds_changed": {"broken": {"Al–O": 2, "Si–O": 1}, "made": {"Si–O": 1}}, "neighbours_Å": "O 2.19, O 2.34, O 2.38, O 2.44, O 2.50, O 2.80", "guest's_Bader_charge_e": 1.64, "cell's_moment_μB": 0, "atoms_within_3.6_Å_of_the_guest_xyz": "O 1.34 -0.55 -1.65; O 1.82 -0.46 1.40; O 0.06 -2.20 0.92; O -0.09 2.36 0.63; O -2.27 0.84 0.64; O -2.27 -0.32 -1.60; Si 1.57 -2.09 1.56; Al -1.79 2.54 0.93; Al 0.67 -0.88 -3.26; Al -3.04 1.26 -1.13; Al -3.06 -0.24 1.75; Al 1.38 3.11 1.15"}}}, "+2": {"mean_from_its_crystal_eV": {"r²SCAN": -3.9, "r²SCAN+rVV10": -4.16, "PBEsol": -3.94}, "mean_from_the_free_atom_eV": {"r²SCAN": -6.0, "r²SCAN+rVV10": -6.4, "PBEsol": -6.05, "HSE06": -6.02, "DD-PBE0": -6.59}, "r²SCAN_lowest_sites": {"cell 1": {"from_its_crystal_eV": -3.9, "charge_correction_in_that_eV": 1.15, "film's_bonds_changed": {"broken": {"Al–O": 3}, "made": {"Al–O": 2, "Si–O": 1}}, "neighbours_Å": "O 2.22, O 2.29, O 2.39, O 2.48, O 2.55, O 2.60", "guest's_Bader_charge_e": 1.66, "cell's_moment_μB": 0, "atoms_within_3.6_Å_of_the_guest_xyz": "O 1.16 -1.42 1.25; O 0.23 1.98 -1.12; O -0.15 -0.86 -2.22; O -0.92 1.98 1.17; O 2.33 0.49 -0.90; O -1.56 -2.05 0.39; Si 1.82 1.82 -1.61; Si -2.01 1.17 2.00; O -1.66 -0.35 2.58; O -3.00 0.48 0.87; O 0.36 -3.09 -1.11; O -1.95 1.08 -2.54; Si 0.82 -2.23 -2.42; Al 1.38 -0.97 2.99; Al -2.91 -1.35 1.27; Si -1.39 -0.34 -3.15; Si -0.84 -3.40 -0.09; Al -0.68 3.45 0.18; Si 2.58 -2.23 1.10"}, "cell 2": {"from_its_crystal_eV": -3.89, "charge_correction_in_that_eV": 1.2, "film's_bonds_changed": {"broken": {"Al–O": 4, "Si–O": 1}, "made": {"Al–O": 2, "Si–O": 1}}, "neighbours_Å": "O 2.29, O 2.30, O 2.39, O 2.44, O 2.49, O 2.54, O 2.69", "guest's_Bader_charge_e": 1.65, "cell's_moment_μB": 0, "atoms_within_3.6_Å_of_the_guest_xyz": "O -0.47 2.20 -0.40; O 1.33 -1.88 -0.09; O -0.64 -1.13 -2.01; O -1.14 1.22 1.78; O -1.87 -1.62 0.22; O 1.48 0.23 -2.06; O -0.15 -1.00 2.49; Si -2.10 -1.60 -1.39; Si -0.75 2.66 1.15; Al 2.83 -1.16 0.46; Si 0.68 -0.87 -2.93; Si -1.27 0.08 2.91; O 3.25 0.42 -0.14; O 2.58 -0.77 2.16; Si 0.77 -3.38 -0.25"}}}}, "charges_with_no_value": {"+1": "In r²SCAN an electron lies in the film, away from the guest, in most or all of the cells."}, "doubts": ["Some of these results are doubtful; see the notes after them."], "notes_on_the_results": {"doubts": ["At charge 0 in cell 2, in r²SCAN, r²SCAN+rVV10, PBEsol and HSE06, an electron lies in the film, away from the guest.", "At charge 0, the cells' sites rank quite differently in PBEsol than in r²SCAN, so the mean there is probably too high, and its levels unsure."]}, "run_times": ["the guest's starting places, by geometry alone, 2 runs: 6 to 8 s each on 4 vCPUs (AMD EPYC 9755).", "relaxations with a learned potential, and not DFT, 12 runs (113 atoms): 5 to 21 s each on one shared H100.", "relaxations at each charge, in r²SCAN at the searches' cutoff, in our DFT code, 2 runs (113 atoms): 66 to 89 s each on one H100.", "relaxations at each charge, in r²SCAN at the searches' cutoff, in our DFT code, 8 runs (113 atoms): 49 to 556 s each on 4 vCPUs (AMD EPYC 9755).", "relaxations of the film with the guest taken out, in r²SCAN at the searches' cutoff, in our DFT code, 3 runs (112 atoms): 163 to 379 s each on 4 vCPUs (AMD EPYC 9755).", "single points in r²SCAN, with the search for lower states, in our DFT code, 3 runs (112 atoms): 50 to 96 s each on 8 vCPUs (AMD EPYC 9755).", "single points in r²SCAN, then r²SCAN+rVV10, then PBEsol, with the search for lower states, in our DFT code, 8 runs (112 to 113 atoms): 40 to 202 s each on 8 vCPUs (AMD EPYC, AMD EPYC 9755).", "single points in HSE06, then DD-PBE0, with the search for lower states, in our DFT code, 2 runs (112 atoms): 13 to 15 s each on one H200.", "single points in HSE06, then DD-PBE0, with the search for lower states, in our DFT code, 6 runs (113 atoms): 14 to 36 s each on one H100.", "the free atom in r²SCAN, in our DFT code (1 atoms): 54 s on 8 vCPUs (AMD EPYC).", "the free atom in r²SCAN+rVV10, in our DFT code (1 atoms): 56 s on 8 vCPUs (AMD EPYC).", "the free atom in PBEsol, in our DFT code (1 atoms): 7 s on 8 vCPUs (AMD EPYC).", "the free atom in HSE06, in our DFT code (1 atoms): 33 s on 8 vCPUs (AMD EPYC).", "the free atom in DD-PBE0, in our DFT code (1 atoms): 35 s on 8 vCPUs (AMD EPYC).", "the guest's own crystal, relaxed in r²SCAN, in our DFT code (1 atoms): 35 s on 8 vCPUs (AMD EPYC).", "the guest's own crystal, relaxed in r²SCAN+rVV10, in our DFT code (1 atoms): 47 s on 8 vCPUs (AMD EPYC).", "the guest's own crystal, relaxed in PBEsol, in our DFT code (1 atoms): 14 s on 8 vCPUs (AMD EPYC)."]}